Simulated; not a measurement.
{"step": "CH3C(CH2)NC(CH3)N* → CH3C(CH2)N* + CH3CN*", "face": "Cu(111)", "about": "Part of a network of reactions for the thermal atomic layer deposition of Cu on itself. The slab was cut from the crystal at rev-vdW-DF2's lattice (a = 3.608 Å), and is 6.2 Å thick, with its lowest 50% of atoms held. In rev-vdW-DF2's tests of this slab with Cl, CO and an adatom, a finer k-mesh than the energies' moved an energy of adsorption by up to 0.02 eV (1.4%), a wider cell (where the site was the same) by 0.03 eV (2.2%), and more held layers by 0.04 eV (3.0%), where the percentages are of those energies' mean size.", "method": "Plane-wave PAW DFT in our DFT code. rev-vdW-DF2 made the structures and vibrations, from starts that learned potentials proposed, and r²SCAN+rVV10, optB88-vdW and RPBE are single points on those structures. optB88-vdW is close kin to rev-vdW-DF2, so their agreement shows little, and RPBE has no dispersion, so it binds large fragments too weakly. A star marks what is adsorbed. Each fragment is alone in its cell on a clean face, where a film that grows is crowded and rough. Energies are electronic, with no zero-point energy unless they say so. The slab is Cu64, with its lowest 32 atoms held, in a cell of 0.90 nm² by 25 Å, with a dipole correction. Its k-mesh is 2×2 shifted for structures and 4×4 shifted for energies, which are extrapolated from a Gaussian smearing of 0.2 eV. Each energy had a search for lower electronic states. rev-vdW-DF2's also tested for a magnet, and the other methods have spin only where it found one. Wavenumbers are with the slab held still, so by the reduced mass the stretch of a bond to one of its atoms is too low, by up to about half where that atom is much the lighter. Reactants and products are each at their lowest found, and apart, from runs that aren't among those timed here. Atoms count as bonded within 1.22 times the sum of their covalent radii plus 0.1 Å, and hollows of different stacking aren't told apart.", "search": "The learned potential PET-MAD began 18 scans and 40 guesses with the bonds half made, and refined the lowest, which it also tried at 24 other places. Another learned potential climbed from 32 copies of the lowest tops. DFT tried 3 of the lowest paths, and a lower one may exist. Moves between sites and conformers are taken to be faster than the step. One calculator jumped between all these structures, which is the likely cause of any warning on its trajectory's energy.", "known_errors": ["Against 15 barriers of small molecules on Ru, Rh, Ir and NiAl, derived from measurements (three are those of functionals that match molecular beams, one of them RPBE), the mean absolute error was 0.41 eV (46% of the mean size) in rev-vdW-DF2, 0.50 (55%) in r²SCAN+rVV10, 0.35 (39%) in optB88-vdW and 0.16 (18%) in RPBE. On average rev-vdW-DF2 put the 7 from the gas 0.56 eV (77%) too low, the 5 splittings on the surface 0.29 eV (31%) too low and the 3 recombinations 0.28 eV (22%) too high. In rev-vdW-DF2, 29 differences between them of over 0.2 eV (0.87 on average) were 58% off, and 86% had the right sign. So rev-vdW-DF2 missed our pass mark (0.2 eV and 25%, with differences under 50% off and 85% right in sign). RPBE met it. Trends between faces are barely tested. No measured case had a halogen, a precursor or a large ligand, or was on Mo or a silicide.", "A random 162 steps were searched again on PET-MAD alone, about three times as hard and from another seed. In rev-vdW-DF2 its top was over 0.1 eV lower (about 14% of a typical barrier) in 24, and that much higher in 11. Only 10 of the lower ones were converged saddles that lead to the products, and those were at most 0.5 eV lower.", "As a test of the program alone, VASP made r²SCAN+rVV10 single points on the same structures for 1099 steps of smaller fragments without spin. Its barriers differed from our DFT code's by a mean 0.004 eV (0.6% of their mean size), and by at most 0.03."], "outcome": "The top is a saddle that was converged on DFT's forces, with a negative curvature along its mode. DFT relaxations from its two sides gave the structures before and after it. Those could stop at 0.05 eV/Å, so either may be a shelf and no true minimum.", "top_above_the_reactants_eV": {"rev-vdW-DF2": 1.19, "r²SCAN+rVV10": 1.05, "optB88-vdW": 1.21, "RPBE": 1.45, "range": "0.40 eV, 33% of their mean size (0.16 eV without RPBE)"}, "reaction_energy_eV": {"rev-vdW-DF2": 0.71, "r²SCAN+rVV10": 0.59, "optB88-vdW": 0.71, "RPBE": 0.66, "range": "0.12 eV, 18% of their mean size (0.12 eV without RPBE)", "signs": "agree"}, "rates": {"about": "By transition-state theory, at kT/h over the highest in free energy of the top and the two sides, with no tunnelling, diffusion or count of equivalent paths. Where two fragments meet, a constant is per site, and is to be multiplied by both coverages. The adsorbate's atoms vibrate harmonically on a rigid slab, with imaginary modes and those under 50 cm⁻¹ raised to that, which understates the entropy of what is loosely bound.", "°C": [200, 300, 400], "forward": {"rev-vdW-DF2_zero_point_change_to_the_top_eV": -0.11, "rev-vdW-DF2_prefactor_over_the_top_at_300_°C_per_s": "1.4e+13", "log10_rate_constant_per_s": {"rev-vdW-DF2": [1.6, 3.7, 5.2], "r²SCAN+rVV10": [3.0, 4.9, 6.2], "optB88-vdW": [1.4, 3.5, 5.0], "RPBE": [-1.3, 1.3, 3.2], "range": [4.3, 3.6, 3.0], "range_without_RPBE": [1.6, 1.4, 1.2]}}, "backward": {"rev-vdW-DF2_zero_point_change_to_the_top_eV": -0.01, "rev-vdW-DF2_prefactor_over_the_top_at_300_°C_per_s": "4.3e+11", "log10_rate_constant_per_s": {"rev-vdW-DF2": [6.7, 7.5, 8.1], "r²SCAN+rVV10": [6.9, 7.7, 8.3], "optB88-vdW": [6.5, 7.3, 8.0], "RPBE": [3.3, 4.8, 5.8], "range": [3.6, 2.9, 2.5], "range_without_RPBE": [0.4, 0.4, 0.3]}}}, "in_rev-vdW-DF2": {"apart": {"CH3C(CH2)NC(CH3)N*": "N to 1 Cu; N to 3 Cu", "CH3C(CH2)N*": "C to 1 Cu (×2); N to 3 Cu", "CH3CN*": "N to 1 Cu"}, "along_the_path": {"before": {"eV_against_the_top_on_the_structures_mesh": -1.02, "parting_N9–C10_Å": 1.42, "bonded": "C to 1 Cu; N to 1 Cu; N to 3 Cu"}, "top": {"eV_against_the_top_on_the_structures_mesh": 0.0, "parting_N9–C10_Å": 2.08, "bonded": "C to 1 Cu (×2); N to 2 Cu; N to 1 Cu"}, "after": {"eV_against_the_top_on_the_structures_mesh": -0.48, "parting_N9–C10_Å": 3.42, "bonded": "C to 1 Cu (×2); N to 3 Cu; N to 1 Cu"}}, "at_the_top": {"bonds_to_the_slab_Å": {"C1–Cu(s)": [2.17], "C4–Cu(s)": [2.28], "N9–Cu(s)": [1.96, 2.02], "N15–Cu(s)": [1.97]}, "own_bonds_Å": {"C1–C4": 1.44, "C4–C5": 1.52, "C4–N9": 1.35, "C10–C11": 1.47, "C10–N15": 1.2}, "bader_charge_e": -0.91, "bader_charges_e": {"C1": -0.22, "C4": 0.44, "C5": 0.01, "N9": -1.07, "C10": 0.91, "C11": 0.08, "N15": -1.29}, "work_function_eV": {"clean": 5.02, "with_it": 3.71}, "d_band_centre_of_the_bonded_atoms_when_clean_eV": -2.44, "largest_move_of_a_slab_atom_Å": 0.17, "wavenumbers_cm-1": "252i 52 69 93 102 134 142 166 181 216 238 247 331 389 414 444 522 581 700 825 855 917 949 986 997 1007 1038 1233 1300 1338 1342 1391 1409 1413 1422 1427 1944 2876 2923 2950 2985 3022 3023 3028 3059", "structure_Å": "C1 0.00 0.00 2.02; H2 -0.84 0.40 2.60; H3 0.89 0.66 2.01; C4 0.30 -1.40 2.15; C5 -0.57 -2.23 3.08; H6 -0.30 -2.02 4.13; H7 -0.45 -3.30 2.88; H8 -1.63 -1.96 2.96; N9 1.33 -1.98 1.51; C10 2.47 -3.45 2.44; C11 2.90 -2.72 3.64; H12 3.61 -3.34 4.21; H13 3.38 -1.78 3.35; H14 2.04 -2.48 4.28; N15 2.59 -4.45 1.80; Cu(s) -0.56 -0.86 0.11; Cu(s) 0.72 -3.14 -0.02; Cu(s) 2.20 -0.98 0.06; Cu(s) 2.09 -5.37 0.13"}}, "run_times": ["a search for a fragment's poses with the learned potential PET-MAD (79 atoms): 1,173 s on 16 vCPUs (Intel Xeon).", "a search for a step's saddles with the learned potential PET-MAD (79 atoms): 827 s on 16 vCPUs (AMD EPYC).", "rev-vdW-DF2 search for a saddle and its ends in our DFT code, with the learned potential PET-MAD choosing the steps (79 atoms): 816 s on 16 vCPUs (AMD EPYC).", "rev-vdW-DF2 relaxation of a slab in our DFT code (64 atoms): 33 s on 16 vCPUs (AMD EPYC).", "rev-vdW-DF2 single point on a slab in our DFT code, with a search for lower electronic states, 3 runs (64 to 79 atoms): 22 to 346 s each on 16 vCPUs (AMD EPYC).", "r²SCAN+rVV10 single point on a slab in our DFT code, with a search for lower electronic states, 2 runs (64 to 79 atoms): 210 to 282 s each on 16 vCPUs (AMD EPYC).", "optB88-vdW single point on a slab in our DFT code, with a search for lower electronic states, 2 runs (64 to 79 atoms): 73 to 136 s each on 16 vCPUs (AMD EPYC, Intel Xeon).", "RPBE single point on a slab in our DFT code, with a search for lower electronic states, 2 runs (64 to 79 atoms): 50 to 62 s each on 16 vCPUs (AMD EPYC).", "searches for saddles and their ends with a learned potential, and not DFT (79 atoms): 16 s on one shared H100.", "rev-vdW-DF2 force constants of an adsorbate by finite differences in our DFT code, 3 runs (79 atoms): 348 to 891 s each on 16 vCPUs (AMD EPYC, Intel Xeon)."]}